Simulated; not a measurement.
{"formula": "LuIr2", "space_group": "Fd-3m", "property": "relaxed structure and ground state", "method": {"name": "r²SCAN", "program": "VASP 6.6.1", "in_general": "The crystal is relaxed with density functional theory in VASP, a plane-wave PAW code, using r²SCAN, a meta-GGA functional, with spin. DFT starts from a learned potential's guess (PET-MAD or PET-OMat) where that lies near the starting structure, and from the starting structure too where the guess goes far. A few collinear magnetic orders are tried wherever a moment survives, and the relaxation keeps the starting symmetry unless such an order lowers it. All this is at 0 K, for perfectly ordered crystals, without zero-point energy, spin–orbit coupling, a Hubbard U or long-range dispersion forces. VASP gives the energies, forces and stresses, and our own optimiser moves the atoms and the cell, with the stress corrected for the finite cutoff."}, "values": {"volume_Å3_per_atom": 17.36, "density_g_per_cm3": 17.83, "formation_energy_eV_per_atom": -0.869, "cohesive_energy_eV_per_atom": 7.03, "band_gap_eV": 0.0, "magnetic_order": "none"}, "structure": {"origin_choice": 2, "cell": {"a": 7.469}, "sites": [["Lu", "8a", 0.125, 0.125, 0.125], ["Ir", "16d", 0.5, 0.5, 0.5]], "relaxed_in": "r²SCAN", "starting_structure": "a measured one from the Crystallography Open Database", "before_relaxation": {"space_group": "Fd-3m", "origin_choice": 2, "cell": {"a": 7.453}, "sites": [["Lu", "8a", 0.125, 0.125, 0.125], ["Ir", "16d", 0.5, 0.5, 0.5]]}}, "measured": ["Measured at an unlisted temperature: a = 7.453 Å (Takano et al., Solid State Communications 61, 611, 1987; COD 1522985). The relaxed volume is 0.7% larger."], "notes_on_the_results": {"notes": ["Relaxed LuIr₂: space group Fd-3m, 6 atoms in the primitive cell, 17.36 Å³ per atom, 17.83 g/cm³", "Neighbours: Lu has 12 Ir at 3.10 Å and 4 Lu at 3.23 Å. Ir has 6 Ir at 2.64 Å and 6 Lu at 3.10 Å [icosahedron].", "Formation energy: −0.869 eV per atom, from hcp Lu (space group P6_3/mmc, ferromagnetic in r²SCAN, unlike the real metal; the moments lower it by about 25 meV per atom) and fcc Ir (space group Fm-3m).", "Cohesive energy: 7.03 eV per atom, from free atoms. The elements' own are Lu 4.31, Ir 7.09. These all leave out spin–orbit coupling, which usually lowers a free atom's energy more than a bound one's, and so would probably lower the crystal's cohesive energy.", "Magnetism: no moments. No lower state came from starting with parallel or opposed spins.", "Band gap (r²SCAN): none, so it is a metal. The density of states at the Fermi level, averaged over about 0.1 eV, is 0.55 per eV per atom."]}, "run_times": {"this_calculation": ["VASP, r²SCAN single point, 8 runs (6 atoms): from 1.7 min (6×6×6 k-mesh, light settings) to 7.1 min (6×6×6 k-mesh, spin-polarised, light settings) on 4 vCPUs (AMD EPYC), summing to 32 min.", "VASP, r²SCAN single point (12 atoms, 108 k-points, spin-polarised, light settings): 6.6 min on 16 vCPUs (AMD EPYC).", "The learned potential PET-OMat, finite-difference Hessian to precondition DFT's relaxation (6 atoms): 11 s on 4 vCPUs (Intel Xeon).", "VASP, r²SCAN relaxation (6 atoms, 6×6×6 k-mesh, 2 steps): 5.4 min on 4 vCPUs (AMD EPYC).", "VASP, r²SCAN single point with band energies (6 atoms, 432 k-points, bands at 45 k-points): 5.1 min on 4 vCPUs (AMD EPYC).", "Together these used 4.6 vCPU-hours."]}}